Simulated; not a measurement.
{"formula": "NaAg2NiCl6", "space_group": "P1", "property": "band gap", "method": {"name": "HSE06, without phonons or spin–orbit coupling", "program": "dft", "known_error": "In our tests on 44 magnetic insulators of 3d metals, HSE06 missed the measured gap, mostly an edge of absorption, by 0.7 eV on average, and was usually too wide."}, "notes": ["Whether the gap is direct is judged in the zone of the magnetic cell, which is twice as large as the crystal's primitive cell and folds its bands.", "HSE06 can hold up moments and open a false gap in a compound that is really a metal, as many with one d electron or a mixed valence are.", "The remaining notes are on the crystal's structure and ground state.", "r²SCAN+U can choose the wrong magnetic order, or give one to a crystal that really has none."], "values": {"band_gap_eV": 0.63, "gap_type": "indirect", "least_direct_gap_eV": 0.72, "sizes_of_the_largest_moments_within_atomic_spheres_μB": {"Ni": 1.7, "Ag": 0.36, "Cl": 0.17}}, "structure": {"cell": {"a": 6.46, "b": 6.47, "c": 7.028, "alpha": 63.62, "beta": 64.89, "gamma": 62.3}, "sites": [["Na", "1a", 0, 0, 0], ["Ag", "1a", 0.1856, 0.187, 0.437], ["Ag", "1a", 0.694, 0.7074, 0.894], ["Ni", "1a", 0.5099, 0.5152, 0.4646], ["Cl", "1a", 0.1344, 0.7666, 0.6738], ["Cl", "1a", 0.3022, 0.5674, 0.2175], ["Cl", "1a", 0.4073, 0.1429, 0.6874], ["Cl", "1a", 0.5898, 0.8846, 0.2072], ["Cl", "1a", 0.7387, 0.4281, 0.7017], ["Cl", "1a", 0.8891, 0.2974, 0.2325]], "relaxed_in": "r²SCAN+U (U = 2.4 eV on Ni)", "starting_structure": "a calculated one from the Alexandria database"}, "ground_state": {"method": "r²SCAN+U", "program": "dft", "energy_above_hull_meV_per_atom": 40, "band_gap_eV": 0.09, "magnetic_order": "antiferromagnetic"}, "run_times": {"this_property": ["HSE06 single point with band energies, 5 runs (20 atoms, 18 k-points, spin-polarised): from 1.9 min to 2.6 min (both of those: bands at 10 k-points) on 16 vCPUs (Intel Xeon), summing to 11 min.", "PBEsol+U single point, 2 runs (20 atoms, 12 k-points, spin-polarised): 21 to 23 s each on 4 vCPUs (Intel Xeon).", "PBEsol+U search for the lowest filling of the orbitals (20 atoms, 12 k-points, spin-polarised, light settings): 46 s on 4 vCPUs (Intel Xeon).", "Together these used 3.1 vCPU-hours."]}}